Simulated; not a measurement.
{"subject": "Diffusion of Ru along the coincidence interface of Cu(111) with O-terminated α-quartz SiO2(0001)", "series": ["Solutes and the host's own atoms diffusing along the coincidence interface of Cu(111) with O-terminated α-quartz SiO2(0001), in which the moving element changes", "Diffusion of Ru along interfaces of Cu (fcc), in which the liner or cap changes"], "method": "Plane-wave PAW r²SCAN, at a cutoff of 540 eV, with no spin–orbit coupling, zero-point energy, tunnelling or entropy. The periodic cell has 138 sites and one defect, 8.8 Å from its images. Its size is fixed, as are the atoms at its second interface, 14.3 Å away through the Cu and 10.8 Å on the other side. The perfect crystal's cell has 108 sites, and meshes that are about as dense. A learned potential proposed the defect's forms and the hops between them, some of several atoms at once, from 4.5 Å into the Cu, where heights are negative, to 1.0 Å beyond the interface. The guest wasn't tried on the sites of the SiO2 or inside that, where it may lie lower. An optimiser of ours then relaxed on r²SCAN's forces the forms that might be lowest, and the forms and saddles of the lowest routes, aiming at 0.03 eV/Å, on 6 k-points and with a Gaussian smearing of 0.25 eV. It passed by those of the host's hops that the potential, corrected by the case's DFT results, put about 0.3 eV or more under their route's top. For some lesser hop it found only a path that stays under the route's top, and no saddle. Hops in which atoms pass from site to site in a ring round the cell were left out. Each relaxed hop was traced from end to end, in steps that move no atom by more than about 1 Å, so a short one may have no points but its ends and its top. No frequencies were calculated. Each energy is a single point on 36 k-points, with a search for lower electronic states, extrapolated from a smearing of 0.15 eV. There the program solves a few k-points and interpolates to the rest, and the search's trials take a coarser mesh. The other methods are such single points on r²SCAN's deciding structures, on 36 k-points, scaled to their own volume of Cu: PBEsol (510 eV, lengths × 0.9964) and RPBE (510 eV, lengths × 1.0269). Lengths, charges and moments are r²SCAN's. A route is a chain of hops that carries Ru on without end, at least partly along the named direction, and its migration barrier is its highest point over that defect's lowest form. A guest and its vacancy or extra atom travel together, within about half the cell's width, so routes on which they part are left out. Each activation energy counts from the lowest state in its own cell, so where the interface binds the mover it can have a higher one than the crystal and still carry more. An activation energy adds the cost of forming that defect from the lowest state of Ru in the same cell, with the host's atoms taken from or given to the perfect crystal.", "known_errors": "In random cases without a gap, a second search, twice as hard and on another potential, changed the easiest direction's value by 0.03 eV on average (2% of the mean value), and by over 0.1 eV in 4 of 32, and the other direction's by 0.02 eV on average (1% of the mean value), and by over 0.1 eV in 3 of 32. In tests, mostly of metals' grain boundaries, a new search in a cell of about twice the area changed the easiest direction's value by 0.15 eV on average (8% of the mean value), and by over 0.1 eV in 7 of 12, and the other direction's by 0.13 eV on average (6% of the mean value), and by over 0.1 eV in 3 of 11. One ordered boundary or interface at 0 K isn't a real one, which is more disordered and has many routes.", "lab_check": "This sort missed its lab check, of activation energies along wires' interfaces. Differences between liners or caps were off by 0.39 eV, or 128% of their measured size. Real liners and caps are often amorphous, and ours are crystals.", "clean_interface": {"method": "r²SCAN", "surface_cells_of_wire_and_partner": [4, 1], "angle_between_their_shortest_lattice_vectors_deg": 0.0, "wire_strain_percent": 0, "partner_principal_strains_percent": [2.8, 2.8], "wire_thickness_A": 14.3, "partner_thickness_A": 10.9, "wire_atoms_in_a_full_layer": 12, "wire_atoms_added_at_the_interface": 3, "wires_outer_layers": [{"atoms": 3, "spacing_from_the_partners_first_layer_A": 0.12}, {"atoms": 12, "spacing_from_the_partners_first_layer_A": 2.1}], "pairs_across_the_interface": {"Cu-O": {"shortest_A": 1.81, "within_2.38_A": {"pairs_per_nm2": 18.1, "mean_A": 1.93}}, "Cu-Si": {"shortest_A": 2.73, "within_2.92_A": {"pairs_per_nm2": 9.0, "mean_A": 2.76}}}, "work_of_separation_J_m2": 4.25, "parted_face": "The faces keep the interface's own arrangement or number of atoms, so they aren't both perfect.", "work_of_adhesion_against_a_perfect_face_J_m2": 3.77, "work_of_parting_one_layer_within_the_wire_J_m2": 3.17, "bonds_that_the_partners_bare_face_formed_A": {"O-O": [1.61, 1.61, 1.61]}, "found_by": "learned potentials' searches over translations and the number of the wire's atoms, with the lowest forms relaxed in r²SCAN. The orientation and termination were chosen, and the interface was kept sharp."}, "doubts": ["Some of these results are doubtful; see the notes after them."], "in_the_perfect_crystal": [{"defect": "Ru on a site", "searched": {"PET-MAD": {"starts": 5, "forms": 1}, "r²SCAN": {"forms": 1}}, "forms": [{"form": "A", "Ru": {"neighbours_A": {"Cu": [2.55, 2.55, 2.55, 2.55, 2.55, 2.56, 2.56, 2.56, 2.56, 2.56, 2.56, 2.56]}, "next_atom_beyond_those_A": 3.58, "Voronoi_volume_A3": 11.8, "from_the_nearest_Cu_site_A": 0.0, "Bader_charge_e": -0.25, "moment_muB": 0.0}, "over_the_lowest_form_eV": {"r²SCAN": 0.0}}], "lowest_form_over_the_lowest_state_of_Ru_here_eV": {"r²SCAN": 0.0, "PBEsol": 0.0, "RPBE": 0.0}}, {"defect": "Ru in place of Cu, with one Cu vacancy", "searched": {"PET-MAD": {"starts": 20, "forms": 6, "paths": 9}, "r²SCAN": {"forms": 6, "paths": 1}}, "forms": [{"form": "A", "Ru": {"neighbours_A": {"Cu": [2.54, 2.55, 2.55, 2.55, 2.55, 2.55, 2.56, 2.56, 2.56, 2.56, 2.56, 2.56]}, "next_atom_beyond_those_A": 3.56, "Voronoi_volume_A3": 11.8, "from_the_nearest_Cu_site_A": 0.02, "Bader_charge_e": -0.25, "moment_muB": 0.0}, "emptiest_Cu_site_before_it_was_emptied": {"neighbours_A": {"Cu": [2.53, 2.53, 2.53, 2.53, 2.53, 2.53, 2.53, 2.53, 2.53, 2.53, 2.53, 2.53]}, "next_atom_beyond_those_A": 3.58, "Voronoi_volume_A3": 11.4}, "nearest_atom_to_that_site_now_A": 2.48, "Ru_to_that_A": 4.36, "over_the_lowest_form_eV": {"r²SCAN": 0.0}}, {"form": "B", "Ru": {"neighbours_A": {"Cu": [2.55, 2.55, 2.55, 2.56, 2.56, 2.56, 2.56, 2.56, 2.56, 2.56, 2.56, 2.56]}, "next_atom_beyond_those_A": 3.57, "Voronoi_volume_A3": 11.8, "from_the_nearest_Cu_site_A": 0.01, "Bader_charge_e": -0.26, "moment_muB": -0.0}, "emptiest_Cu_site_before_it_was_emptied": {"neighbours_A": {"Cu": [2.53, 2.53, 2.53, 2.53, 2.53, 2.53, 2.53, 2.53, 2.53, 2.53, 2.53, 2.53]}, "next_atom_beyond_those_A": 3.58, "Voronoi_volume_A3": 11.4}, "nearest_atom_to_that_site_now_A": 2.49, "Ru_to_that_A": 5.65, "over_the_lowest_form_eV": {"r²SCAN": 0.05}}, {"form": "C", "Ru": {"neighbours_A": {"Cu": [2.55, 2.55, 2.55, 2.55, 2.56, 2.56, 2.56, 2.56, 2.56, 2.56, 2.56, 2.58]}, "next_atom_beyond_those_A": 3.57, "Voronoi_volume_A3": 11.8, "from_the_nearest_Cu_site_A": 0.01, "Bader_charge_e": -0.25, "moment_muB": 0.0}, "emptiest_Cu_site_before_it_was_emptied": {"neighbours_A": {"Cu": [2.53, 2.53, 2.53, 2.53, 2.53, 2.53, 2.53, 2.53, 2.53, 2.53, 2.53, 2.53]}, "next_atom_beyond_those_A": 3.58, "Voronoi_volume_A3": 11.4}, "nearest_atom_to_that_site_now_A": 2.46, "Ru_to_that_A": 5.04, "over_the_lowest_form_eV": {"r²SCAN": 0.09}}, {"form": "D", "Ru": {"neighbours_A": {"Cu": [2.52, 2.52, 2.52, 2.52, 2.55, 2.55, 2.57, 2.57, 2.58, 2.58, 2.58]}, "next_atom_beyond_those_A": 3.49, "Voronoi_volume_A3": 12.7, "from_the_nearest_Cu_site_A": 0.06, "Bader_charge_e": -0.23, "moment_muB": 0.0}, "emptiest_Cu_site_before_it_was_emptied": {"neighbours_A": {"Cu": [2.53, 2.53, 2.53, 2.53, 2.53, 2.53, 2.53, 2.53, 2.53, 2.53, 2.53, 2.53]}, "next_atom_beyond_those_A": 3.58, "Voronoi_volume_A3": 11.4}, "nearest_atom_to_that_site_now_A": 2.46, "Ru_to_that_A": 2.46, "over_the_lowest_form_eV": {"r²SCAN": 0.13}}], "lowest_form_over_the_lowest_state_of_Ru_here_eV": {"r²SCAN": 1.13, "PBEsol": 1.23, "RPBE": 0.98}, "main_hops": [{"hop": 1, "between_forms": ["D", "D"], "atoms_that_move_A": [["Ru", 2.4]], "Ru_at_the_top": {"neighbours_A": {"Cu": [2.41, 2.41, 2.41, 2.41, 2.73, 2.73, 2.73, 2.73]}, "next_atom_beyond_those_A": 3.28, "Voronoi_volume_A3": 14.8, "Bader_charge_e": -0.04, "moment_muB": 1.37}, "top_over_its_two_ends_eV": {"r²SCAN": [1.14, 1.14]}, "top_over_the_lowest_form_eV": {"r²SCAN": 1.26}}], "lowest_route_in_any_direction": {"hops_in_a_repeat": 5, "repeat_A": 2.53, "highest_hop": 1, "migration_barrier_eV": {"r²SCAN": 1.26, "PBEsol": 1.33, "RPBE": 1.22}}}, {"defect": "Ru as an interstitial, or on a site beside an interstitial Cu atom", "not_calculated": "The learned potential put this defect's forms, and any routes that it found, over 1 eV above another's."}], "at_the_interface": [{"defect": "Ru on a site", "searched": {"PET-MAD": {"starts": 25, "forms": 9}, "r²SCAN": {"forms": 3}}, "forms": [{"form": "A", "Ru": {"height_A": -3.28, "neighbours_A": {"Cu": [2.47, 2.47, 2.52, 2.53, 2.55, 2.55, 2.56, 2.56, 2.56, 2.58, 2.58, 2.6]}, "next_atom_beyond_those_A": 3.55, "Voronoi_volume_A3": 11.6, "from_the_nearest_Cu_site_A": 0.04, "Bader_charge_e": -0.22, "moment_muB": 0.0}, "over_the_lowest_form_eV": {"r²SCAN": 0.0}}, {"form": "B", "Ru": {"height_A": -3.22, "neighbours_A": {"Cu": [2.49, 2.53, 2.53, 2.54, 2.56, 2.56, 2.57, 2.58, 2.59, 2.59, 2.6, 2.6]}, "next_atom_beyond_those_A": 3.37, "Voronoi_volume_A3": 11.9, "from_the_nearest_Cu_site_A": 0.04, "Bader_charge_e": -0.21, "moment_muB": 0.0}, "over_the_lowest_form_eV": {"r²SCAN": 0.1}}], "lowest_form_over_the_lowest_state_of_Ru_here_eV": {"r²SCAN": 0.0, "PBEsol": 0.07, "RPBE": 0.0}}, {"defect": "Ru in place of Cu, with one Cu vacancy", "searched": {"PET-MAD": {"starts": 256, "forms": 223, "paths": 331}, "r²SCAN": {"forms": 12, "paths": 5, "further_tops_looked_at": 2}}, "forms": [{"form": "A", "Ru": {"height_A": -3.13, "neighbours_A": {"Cu": [2.46, 2.51, 2.52, 2.53, 2.54, 2.54, 2.57, 2.58, 2.59, 2.6, 2.61, 2.65]}, "next_atom_beyond_those_A": 3.47, "Voronoi_volume_A3": 11.8, "from_the_nearest_Cu_site_A": 0.24, "Bader_charge_e": -0.21, "moment_muB": 0.0}, "emptiest_Cu_site_before_it_was_emptied": {"height_A": 0.73, "neighbours_A": {"O": [1.81, 1.82]}, "next_atom_beyond_those_A": 2.44, "Voronoi_volume_A3": 13.3}, "nearest_atom_to_that_site_now_A": 1.38, "Ru_to_that_A": 4.6, "over_the_lowest_form_eV": {"r²SCAN": 0.0}}, {"form": "B", "Ru": {"height_A": -3.14, "neighbours_A": {"Cu": [2.46, 2.52, 2.52, 2.53, 2.54, 2.55, 2.57, 2.58, 2.59, 2.59, 2.61, 2.64]}, "next_atom_beyond_those_A": 3.53, "Voronoi_volume_A3": 11.8, "from_the_nearest_Cu_site_A": 0.26, "Bader_charge_e": -0.2, "moment_muB": 0.0}, "emptiest_Cu_site_before_it_was_emptied": {"height_A": 0.73, "neighbours_A": {"O": [1.81, 1.82]}, "next_atom_beyond_those_A": 2.44, "Voronoi_volume_A3": 13.3}, "nearest_atom_to_that_site_now_A": 1.36, "Ru_to_that_A": 4.63, "over_the_lowest_form_eV": {"r²SCAN": 0.05}}, {"form": "C", "Ru": {"height_A": -3.18, "neighbours_A": {"Cu": [2.49, 2.5, 2.54, 2.55, 2.55, 2.57, 2.6, 2.61, 2.64, 2.66, 2.67, 3.0]}, "next_atom_beyond_those_A": 3.5, "Voronoi_volume_A3": 13.0, "from_the_nearest_Cu_site_A": 0.16, "Bader_charge_e": -0.16, "moment_muB": 0.45}, "emptiest_Cu_site_before_it_was_emptied": {"height_A": -3.34, "neighbours_A": {"Cu": [2.46, 2.46, 2.49, 2.5, 2.5, 2.5, 2.51, 2.53, 2.53, 2.56, 2.56, 2.65]}, "next_atom_beyond_those_A": 3.52, "Voronoi_volume_A3": 11.3}, "nearest_atom_to_that_site_now_A": 2.17, "Ru_to_that_A": 2.36, "over_the_lowest_form_eV": {"r²SCAN": 1.07}}, {"form": "D", "Ru": {"height_A": -3.28, "neighbours_A": {"Cu": [2.48, 2.5, 2.5, 2.52, 2.55, 2.55, 2.58, 2.59, 2.6, 2.62, 2.63]}, "next_atom_beyond_those_A": 3.45, "Voronoi_volume_A3": 12.9, "from_the_nearest_Cu_site_A": 0.14, "Bader_charge_e": -0.17, "moment_muB": 0.65}, "emptiest_Cu_site_before_it_was_emptied": {"height_A": -3.26, "neighbours_A": {"Cu": [2.43, 2.48, 2.49, 2.52, 2.54, 2.54, 2.55, 2.56, 2.56, 2.56, 2.58, 2.58]}, "next_atom_beyond_those_A": 3.43, "Voronoi_volume_A3": 11.5}, "nearest_atom_to_that_site_now_A": 2.21, "Ru_to_that_A": 2.37, "over_the_lowest_form_eV": {"r²SCAN": 1.36}}], "lowest_form_over_the_lowest_state_of_Ru_here_eV": {"r²SCAN": 0.09, "PBEsol": 0.0, "RPBE": 0.26}, "main_hops": [{"hop": 1, "between_forms": ["one that isn't listed", "one that isn't listed"], "atoms_that_move_A": [["Ru", 2.24]], "Ru_at_the_top": {"height_A": -3.06, "neighbours_A": {"Cu": [2.37, 2.43, 2.46, 2.53, 2.58, 2.75, 2.78, 2.83, 2.83, 2.88]}, "next_atom_beyond_those_A": 3.26, "Voronoi_volume_A3": 14.5, "Bader_charge_e": -0.02, "moment_muB": 1.21}, "top_over_the_lowest_form_eV": {"r²SCAN": 1.8}}, {"hop": 2, "between_forms": ["one that isn't listed", "one that isn't listed"], "atoms_that_move_A": [["Ru", 2.25]], "Ru_at_the_top": {"height_A": -3.05, "neighbours_A": {"Cu": [2.38, 2.44, 2.45, 2.53, 2.59, 2.73, 2.77, 2.84, 2.86, 2.89]}, "next_atom_beyond_those_A": 3.23, "Voronoi_volume_A3": 14.5, "Bader_charge_e": -0.02, "moment_muB": 1.19}, "top_over_the_lowest_form_eV": {"r²SCAN": 1.81}}, {"hop": 3, "between_forms": ["one that isn't listed", "one that isn't listed"], "atoms_that_move_A": [["Ru", 2.23]], "Ru_at_the_top": {"height_A": -3.01, "neighbours_A": {"Cu": [2.38, 2.45, 2.47, 2.54, 2.62, 2.69, 2.82, 2.82, 2.85, 2.98]}, "next_atom_beyond_those_A": 3.06, "Voronoi_volume_A3": 14.6, "Bader_charge_e": -0.0, "moment_muB": 1.3}, "top_over_the_lowest_form_eV": {"r²SCAN": 1.87}}, {"hop": 4, "between_forms": ["D", "C"], "atoms_that_move_A": [["Ru", 2.23]], "Ru_at_the_top": {"height_A": -3.04, "neighbours_A": {"Cu": [2.37, 2.44, 2.47, 2.53, 2.6, 2.77, 2.8, 2.81, 2.84, 2.91]}, "next_atom_beyond_those_A": 3.12, "Voronoi_volume_A3": 14.6, "Bader_charge_e": -0.01, "moment_muB": 1.36}, "top_over_its_two_ends_eV": {"r²SCAN": [0.54, 0.83]}, "top_over_the_lowest_form_eV": {"r²SCAN": 1.9}}], "lowest_route_along_[-101]": {"hops_in_a_repeat": 12, "repeat_A": {"[-101]": 2.53, "[1-21]": 4.38}, "highest_hop": 4, "migration_barrier_eV": {"r²SCAN": 1.9, "PBEsol": 2.24, "RPBE": 1.63}}, "lowest_route_along_[1-21]": {"hops_in_a_repeat": 12, "repeat_A": {"[-101]": 2.53, "[1-21]": 4.38}, "highest_hop": 4, "migration_barrier_eV": {"r²SCAN": 1.9, "PBEsol": 2.24, "RPBE": 1.63}}}, {"defect": "Ru as an interstitial, or on a site beside an interstitial Cu atom", "searched": {"PET-MAD": {"starts": 205, "forms": 138, "paths": 765}, "r²SCAN": {"forms": 19, "paths": 2, "further_tops_looked_at": 13}}, "forms": [{"form": "A", "Ru": {"height_A": -3.27, "neighbours_A": {"Cu": [2.47, 2.49, 2.53, 2.53, 2.54, 2.56, 2.56, 2.57, 2.58, 2.58, 2.59, 2.59]}, "next_atom_beyond_those_A": 3.39, "Voronoi_volume_A3": 11.7, "from_the_nearest_Cu_site_A": 0.11, "Bader_charge_e": -0.21, "moment_muB": 0.0}, "Cu_atom_farthest_off_a_site": {"height_A": 0.49, "neighbours_A": {"O": [1.97, 2.39, 2.49], "Cu": [2.35, 2.38, 2.51, 2.53]}, "next_atom_beyond_those_A": 2.81, "Voronoi_volume_A3": 12.3, "from_the_nearest_Cu_site_A": 2.12}, "Ru_to_that_A": 5.15, "host_atoms_well_off_their_sites": 1, "over_the_lowest_form_eV": {"r²SCAN": 0.0}}, {"form": "B", "Ru": {"height_A": -3.28, "neighbours_A": {"Cu": [2.45, 2.49, 2.51, 2.53, 2.53, 2.54, 2.56, 2.57, 2.59, 2.59, 2.59, 2.6]}, "next_atom_beyond_those_A": 3.4, "Voronoi_volume_A3": 11.7, "from_the_nearest_Cu_site_A": 0.14, "Bader_charge_e": -0.21, "moment_muB": 0.0}, "Cu_atom_farthest_off_a_site": {"height_A": 0.48, "neighbours_A": {"O": [1.96, 2.44, 2.51], "Cu": [2.34, 2.37, 2.5, 2.52]}, "next_atom_beyond_those_A": 2.8, "Voronoi_volume_A3": 12.3, "from_the_nearest_Cu_site_A": 2.1}, "Ru_to_that_A": 5.44, "host_atoms_well_off_their_sites": 1, "over_the_lowest_form_eV": {"r²SCAN": 0.02}}, {"form": "C", "Ru": {"height_A": -3.2, "neighbours_A": {"Cu": [2.49, 2.51, 2.53, 2.53, 2.56, 2.58, 2.58, 2.58, 2.59, 2.61, 2.61, 2.62]}, "next_atom_beyond_those_A": 3.38, "Voronoi_volume_A3": 11.9, "from_the_nearest_Cu_site_A": 0.09, "Bader_charge_e": -0.21, "moment_muB": 0.0}, "Cu_atom_farthest_off_a_site": {"height_A": 0.5, "neighbours_A": {"O": [1.98, 2.45, 2.46], "Cu": [2.35, 2.37, 2.52, 2.53]}, "next_atom_beyond_those_A": 2.81, "Voronoi_volume_A3": 12.4, "from_the_nearest_Cu_site_A": 2.15}, "Ru_to_that_A": 5.48, "host_atoms_well_off_their_sites": 1, "over_the_lowest_form_eV": {"r²SCAN": 0.05}}, {"form": "D", "Ru": {"height_A": 0.54, "neighbours_A": {"O": [1.91, 1.94]}, "next_atom_beyond_those_A": 2.33, "Voronoi_volume_A3": 13.6, "from_the_nearest_Cu_site_A": 0.3, "Bader_charge_e": 0.65, "moment_muB": 1.06}, "Cu_atom_farthest_off_a_site": {"height_A": 0.47, "neighbours_A": {"O": [1.88, 1.93]}, "next_atom_beyond_those_A": 2.32, "Voronoi_volume_A3": 13.1, "from_the_nearest_Cu_site_A": 1.97}, "Ru_to_that_A": 2.49, "host_atoms_well_off_their_sites": 3, "over_the_lowest_form_eV": {"r²SCAN": 0.92}}, {"form": "E", "Ru": {"height_A": 0.53, "neighbours_A": {"O": [2.12, 2.32, 2.5], "Cu": [2.45, 2.46, 2.6, 2.6]}, "next_atom_beyond_those_A": 2.87, "Voronoi_volume_A3": 13.1, "from_the_nearest_Cu_site_A": 2.14, "Bader_charge_e": 0.58, "moment_muB": 2.28}, "host_atoms_well_off_their_sites": 1, "over_the_lowest_form_eV": {"r²SCAN": 1.26}}], "lowest_form_over_the_lowest_state_of_Ru_here_eV": {"r²SCAN": 0.59, "PBEsol": 0.69, "RPBE": 0.77}, "main_hops": [{"hop": 1, "between_forms": ["E", "D"], "atoms_that_move_A": [["Ru", 2.97], ["Cu", 2.42], ["O", 1.0], ["O", 0.87]], "Ru_at_the_top": {"height_A": 0.6, "neighbours_A": {"O": [2.1, 2.15]}, "next_atom_beyond_those_A": 2.42, "Voronoi_volume_A3": 13.0, "Bader_charge_e": 0.7, "moment_muB": 2.09}, "top_over_its_two_ends_eV": {"r²SCAN": [0.52, 0.86]}, "top_over_the_lowest_form_eV": {"r²SCAN": 1.78}}], "lowest_route_along_[-101]": {"hops_in_a_repeat": 4, "repeat_A": {"[-101]": 2.53, "[1-21]": 4.38}, "highest_hop": 1, "migration_barrier_eV": {"r²SCAN": 1.78, "PBEsol": 1.98}}, "lowest_route_along_[1-21]": {"hops_in_a_repeat": 4, "repeat_A": {"[-101]": 2.53, "[1-21]": 4.38}, "highest_hop": 1, "migration_barrier_eV": {"r²SCAN": 1.78, "PBEsol": 1.98}}}], "result": {"in the perfect crystal": {"carried_in_r²SCAN_by": "Ru in place of Cu, with one Cu vacancy", "activation_energy_eV": {"r²SCAN": 2.39, "PBEsol": 2.56, "RPBE": 2.2}}, "along [-101]": {"carried_in_r²SCAN_by": "Ru in place of Cu, with one Cu vacancy", "activation_energy_eV": {"r²SCAN": 1.99, "PBEsol": 2.24, "RPBE": 1.88}}, "along [1-21]": {"carried_in_r²SCAN_by": "Ru in place of Cu, with one Cu vacancy", "activation_energy_eV": {"r²SCAN": 1.99, "PBEsol": 2.24, "RPBE": 1.88}}, "segregation_energy_eV_negative_if_bound": {"r²SCAN": -0.1, "PBEsol": -0.15, "RPBE": -0.08}, "easiest_top_over_the_lowest_state_in_the_perfect_crystal_eV": {"r²SCAN": 1.89, "PBEsol": 2.08, "RPBE": 1.8}, "easiest_direction_less_the_perfect_crystal_eV": {"r²SCAN": -0.4, "PBEsol": -0.33, "RPBE": -0.32}, "agreement": "The methods agree on the sign. In r²SCAN, PBEsol and RPBE the activation energy is lower along the interface. They span 0.08 eV, or 20% of the largest.", "with_the_segregation_energy_counted": {"about": "That difference plus the segregation energy is the change in the activation energy of the flux of Ru, while it's dilute and in equilibrium with the perfect crystal. A strongly bound one soon fills its sites, and then gains less.", "easiest_direction_less_the_perfect_crystal_eV": {"r²SCAN": -0.5, "PBEsol": -0.48, "RPBE": -0.4}, "agreement": "The methods agree on the sign. In r²SCAN, PBEsol and RPBE that flux has a lower activation energy along the interface. They span 0.10 eV, or 20% of the largest."}, "log10_rates": {"about": "The common logarithm of (kT/h) exp(−E/kT), per second, with that activation energy as E. The prefactor is assumed, and entropies and correlation are left out, so it may be off by a few powers of ten.", "at_100_C": {"easiest direction": {"r²SCAN": -14.0, "PBEsol": -17.4, "RPBE": -12.5, "spread": 4.9}, "perfect crystal": {"r²SCAN": -19.4, "PBEsol": -21.7, "RPBE": -16.8, "spread": 4.9}}, "at_400_C": {"easiest direction": {"r²SCAN": -1.8, "PBEsol": -3.6, "RPBE": -0.9, "spread": 2.7}, "perfect crystal": {"r²SCAN": -4.7, "PBEsol": -6.0, "RPBE": -3.3, "spread": 2.7}}}}, "structures": {"of": "Ru in place of Cu, with one Cu vacancy, at the interface, relaxed in r²SCAN", "cell_A": [[7.585, 4.3792, 0.0], [-7.585, 4.3792, 0.0], [0.9284, 1.6236, 25.1475]], "interface_at_z_A": 12.57, "symbols": "Si Si Si O O O O O O Cu Cu Cu Cu Cu Cu Cu Cu Cu Cu Cu Cu O O O O O O Si Si Si O O O O O O Si Si Si O O O O O O Si Si Si O O O O O O Si Si Si O O O O O O Cu Cu Cu Cu Cu Cu Cu Cu Cu Cu Cu Cu Cu Cu Cu Cu Cu Cu Cu Cu Cu Cu Cu Cu Cu Cu Cu Cu Cu Cu Cu Cu Cu Cu Cu Cu Cu Cu Cu Cu Cu Cu Cu Cu Cu Cu Cu Cu Cu Cu Cu Cu Cu Cu Cu Cu Cu Cu Cu Cu Cu Cu Cu Cu Cu Cu Cu Cu Cu Cu Cu Cu Cu Ru", "lowest_form_A": [[4.91, 5.27, 21.64], [2.38, 0.89, 21.64], [7.44, 0.89, 21.64], [4.43, 3.96, 22.44], [1.9, 8.34, 22.44], [6.96, -0.42, 22.44], [2.57, 2.06, 22.78], [7.63, 2.06, 22.78], [5.1, 6.44, 22.78], [5.28, -0.58, 23.81], [3.96, 1.52, 24.16], [1.36, 1.56, 24.25], [7.8, -0.66, 24.17], [6.41, 1.56, 24.25], [2.75, 3.8, 23.81], [1.43, 5.9, 24.16], [7.81, 3.8, 23.81], [5.28, 3.72, 24.17], [3.88, 5.94, 24.25], [2.75, 8.1, 24.17], [6.49, 5.9, 24.16], [2.67, 4.25, 13.4], [7.55, 4.2, 13.42], [4.64, -0.32, 13.01], [4.49, 2.23, 13.46], [2.12, 6.83, 13.29], [7.09, -1.96, 13.52], [4.75, 0.8, 14.2], [2.41, 5.62, 14.28], [7.39, 5.47, 14.41], [3.71, 5.9, 15.2], [1.19, 1.4, 15.2], [6.2, 1.0, 14.95], [3.67, 0.51, 15.36], [1.18, 5.17, 15.29], [6.21, 5.1, 15.45], [4.83, 5.38, 16.23], [2.35, 0.86, 16.2], [7.36, 0.88, 16.08], [4.39, 3.99, 16.92], [1.84, 8.27, 16.91], [7.06, -0.46, 16.93], [2.64, 2.03, 17.27], [7.46, 2.15, 17.11], [5.08, 6.53, 17.32], [3.52, 3.16, 18.01], [0.87, 7.5, 17.95], [6.09, -1.18, 18.02], [2.54, 4.18, 18.79], [7.57, 4.21, 18.75], [5.16, -0.08, 18.76], [4.51, 2.46, 19.06], [1.82, 6.68, 18.98], [7.03, -1.96, 19.07], [4.94, 1.11, 19.83], [2.38, 5.42, 19.82], [7.45, 5.43, 19.82], [3.8, 5.73, 20.53], [1.29, 1.32, 20.53], [6.36, 1.39, 20.56], [3.81, 0.67, 20.9], [1.28, 5.01, 20.93], [6.33, 5.03, 20.91], [5.56, -2.97, 1.02], [4.28, -0.8, 1.01], [1.77, -0.79, 1.09], [0.53, 1.43, 1.03], [6.83, -0.79, 1.09], [3.03, 1.41, 1.03], [1.75, 3.57, 1.0], [0.5, 5.79, 1.02], [5.58, 1.43, 1.03], [4.3, 3.59, 1.09], [3.06, 5.81, 1.03], [6.81, 3.58, 1.0], [6.85, 5.07, 3.1], [5.57, -1.5, 3.11], [3.06, 7.26, 3.14], [1.79, 0.69, 3.11], [0.53, 2.88, 3.13], [4.32, 0.69, 3.11], [3.04, 2.88, 3.12], [1.79, 5.07, 3.09], [6.84, 0.69, 3.11], [5.59, 2.88, 3.12], [4.32, 5.08, 3.12], [0.51, 7.26, 3.11], [0.54, 8.73, 5.19], [6.85, -2.22, 5.19], [4.33, 6.54, 5.21], [3.07, -0.02, 5.2], [1.8, 2.16, 5.2], [5.59, -0.03, 5.19], [4.32, 2.17, 5.18], [3.06, 4.36, 5.18], [0.53, 4.35, 5.18], [6.86, 2.16, 5.19], [5.6, 4.36, 5.19], [1.8, 6.54, 5.18], [1.82, 8.0, 7.27], [0.55, 1.43, 7.26], [5.61, 5.82, 7.29], [4.35, -0.74, 7.3], [3.08, 1.45, 7.28], [6.86, -0.76, 7.25], [5.6, 1.44, 7.25], [4.33, 3.65, 7.26], [1.81, 3.64, 7.26], [0.54, 5.82, 7.25], [6.87, 3.63, 7.26], [3.08, 5.83, 7.26], [3.13, 7.28, 9.39], [6.9, 5.1, 9.36], [5.64, -1.48, 9.39], [4.38, 0.73, 9.38], [0.56, 2.91, 9.31], [6.87, 0.71, 9.29], [5.6, 2.91, 9.29], [3.11, 2.95, 9.37], [1.85, 5.12, 9.32], [0.57, 7.27, 9.34], [4.34, 5.12, 9.36], [4.39, 6.58, 11.46], [3.16, 0.03, 11.57], [0.59, 8.78, 11.55], [6.91, -2.16, 11.49], [5.7, 0.03, 11.4], [1.84, 2.21, 11.38], [0.57, 4.42, 11.26], [6.89, 2.2, 11.27], [4.38, 2.25, 11.45], [3.1, 4.42, 11.47], [1.82, 6.6, 11.44], [5.61, 4.42, 11.29], [6.03, 3.2, 13.38], [1.09, 3.34, 13.4], [1.85, 0.68, 9.44]], "top_of_the_easiest_route_A": [[4.91, 5.27, 21.64], [2.38, 0.89, 21.64], [7.44, 0.89, 21.64], [4.43, 3.96, 22.44], [1.9, 8.34, 22.44], [6.96, -0.42, 22.44], [2.57, 2.06, 22.78], [7.63, 2.06, 22.78], [5.1, 6.44, 22.78], [5.28, -0.58, 23.81], [3.96, 1.52, 24.16], [1.36, 1.56, 24.25], [7.8, -0.66, 24.17], [6.41, 1.56, 24.25], [2.75, 3.8, 23.81], [1.43, 5.9, 24.16], [7.81, 3.8, 23.81], [5.28, 3.72, 24.17], [3.88, 5.94, 24.25], [2.75, 8.1, 24.17], [6.49, 5.9, 24.16], [2.63, 4.3, 13.39], [7.64, 4.24, 13.36], [5.13, -0.19, 13.35], [4.55, 2.35, 13.51], [1.98, 6.82, 13.83], [7.13, -1.97, 13.46], [4.97, 1.05, 14.39], [2.43, 5.43, 14.52], [7.51, 5.5, 14.37], [3.84, 5.73, 15.25], [1.33, 1.4, 15.12], [6.39, 1.36, 15.13], [3.84, 0.67, 15.49], [1.3, 4.94, 15.58], [6.38, 5.13, 15.49], [5.0, 5.31, 16.3], [2.43, 0.96, 16.23], [7.47, 0.93, 16.26], [4.58, 3.92, 16.99], [1.95, 8.36, 16.96], [6.97, -0.41, 16.99], [2.61, 2.16, 17.28], [7.64, 2.16, 17.29], [5.13, 6.48, 17.39], [3.55, 3.24, 18.05], [0.99, 7.63, 18.04], [6.04, -1.15, 18.09], [2.59, 4.36, 18.7], [7.61, 4.35, 18.72], [5.07, -0.05, 18.76], [4.43, 2.49, 19.17], [1.92, 6.88, 19.13], [7.0, -1.86, 19.18], [4.92, 1.12, 19.87], [2.4, 5.51, 19.83], [7.45, 5.5, 19.85], [3.82, 5.76, 20.55], [1.3, 1.37, 20.54], [6.35, 1.38, 20.55], [3.82, 0.64, 20.94], [1.28, 5.03, 20.9], [6.34, 5.03, 20.91], [5.52, -2.97, 1.0], [4.25, -0.81, 0.99], [1.74, -0.8, 1.08], [0.49, 1.43, 1.02], [6.8, -0.8, 1.07], [2.99, 1.41, 1.0], [1.72, 3.57, 0.99], [0.46, 5.79, 1.01], [5.54, 1.42, 1.03], [4.27, 3.58, 1.07], [3.02, 5.81, 1.02], [6.78, 3.57, 0.99], [6.77, 5.06, 3.07], [5.5, -1.51, 3.08], [2.98, 7.25, 3.12], [1.72, 0.69, 3.09], [0.46, 2.88, 3.11], [4.24, 0.68, 3.08], [2.97, 2.87, 3.08], [1.71, 5.06, 3.08], [6.77, 0.68, 3.1], [5.52, 2.87, 3.1], [4.24, 5.07, 3.07], [0.44, 7.25, 3.1], [0.43, 8.72, 5.16], [6.75, -2.22, 5.13], [4.22, 6.53, 5.15], [2.94, -0.04, 5.18], [1.7, 2.16, 5.15], [5.46, -0.04, 5.15], [4.21, 2.15, 5.13], [2.96, 4.34, 5.12], [0.42, 4.36, 5.17], [6.75, 2.14, 5.18], [5.48, 4.35, 5.13], [1.68, 6.53, 5.17], [1.68, 7.95, 7.28], [0.41, 1.44, 7.19], [5.47, 5.84, 7.2], [4.16, -0.77, 7.28], [2.92, 1.44, 7.23], [6.71, -0.75, 7.2], [5.44, 1.42, 7.19], [4.19, 3.61, 7.18], [1.67, 3.64, 7.22], [0.44, 5.81, 7.32], [6.69, 3.65, 7.19], [2.97, 5.78, 7.18], [1.64, 0.67, 9.24], [6.72, 5.22, 9.3], [5.43, -1.42, 9.3], [4.16, 0.74, 9.3], [0.39, 2.92, 9.21], [6.65, 0.72, 9.24], [5.35, 2.87, 9.26], [2.88, 3.0, 9.29], [0.14, 7.44, 9.27], [4.27, 5.05, 9.21], [4.22, 6.53, 11.22], [2.9, -0.18, 11.09], [0.4, 8.74, 11.39], [6.81, -2.11, 11.43], [5.49, -0.01, 11.39], [1.72, 2.12, 11.18], [0.62, 4.54, 10.96], [6.74, 2.14, 11.24], [4.2, 2.17, 11.46], [2.98, 4.42, 11.39], [1.63, 6.61, 11.92], [5.48, 4.38, 11.19], [6.08, 3.32, 13.3], [3.53, 7.69, 13.35], [1.06, 3.39, 13.18], [2.25, 6.38, 9.53]]}, "notes_on_the_results": {"doubts": ["For Ru as an interstitial, or on a site beside an interstitial Cu atom, at the interface: its highest hop along [-101] moves 4 atoms at once, by 7.3 Å in all, in a cell only 8.8 Å wide, so its barrier may depend on that width.", "For Ru as an interstitial, or on a site beside an interstitial Cu atom, at the interface: its highest hop along [1-21] moves 4 atoms at once, by 7.3 Å in all, in a cell only 8.8 Å wide, so its barrier may depend on that width."]}, "run_times": ["search for forms and paths on the learned potential PET-MAD, 20 runs (107 to 139 atoms): 1 to 2,925 s each on 8 vCPUs (AMD EPYC, AMD EPYC 9755, Intel Xeon).", "search for forms and paths on the learned potential PET-MAD, 2 runs (137 to 139 atoms): 1,969 to 7,145 s each on 16 vCPUs (Intel Xeon 6975P-C).", "force constants on the learned potential PET-MAD, from which DFT's optimiser starts, 18 runs (137 to 139 atoms): 52 to 213 s each on 8 vCPUs (AMD EPYC 9755).", "r²SCAN relaxations of forms, paths and saddles in the DFT code, 21 runs (137 to 139 atoms): 29 to 394 s each on one H100.", "r²SCAN single point, with a search for lower electronic states, in the DFT code, 22 runs (107 to 139 atoms): 35 to 74 s each on one H100.", "PBEsol stresses of the perfect crystal, for its lattice, in the DFT code (1 atoms): 4 s on 16 vCPUs (AMD EPYC).", "PBEsol single point, with a search for lower electronic states, in the DFT code, 12 runs (107 to 139 atoms): 25 to 40 s each on one H100.", "RPBE stresses of the perfect crystal, for its lattice, in the DFT code (1 atoms): 5 s on 16 vCPUs (AMD EPYC).", "RPBE single point, with a search for lower electronic states, in the DFT code, 12 runs (107 to 139 atoms): 28 to 71 s each on one H100.", "r²SCAN single point, with a search for lower electronic states, in the DFT code (138 atoms): 46 s on one H200.", "PBEsol single point, with a search for lower electronic states, in the DFT code (138 atoms): 27 s on one H200.", "RPBE single point, with a search for lower electronic states, in the DFT code (138 atoms): 26 s on one H200.", "r²SCAN relaxations of forms, paths and saddles in the DFT code, 7 runs (107 to 108 atoms): 460 to 1,324 s each on 16 vCPUs (AMD EPYC 9755, Intel Xeon 6975P-C, Intel Xeon Platinum 8259CL, Intel Xeon Platinum 8375C, Intel Xeon Platinum 8488C).", "r²SCAN single point, with a search for lower electronic states, in the DFT code (108 atoms): 441 s on 16 vCPUs (AMD EPYC).", "PBEsol single point, with a search for lower electronic states, in the DFT code (108 atoms): 281 s on 16 vCPUs (AMD EPYC).", "RPBE single point, with a search for lower electronic states, in the DFT code (108 atoms): 298 s on 16 vCPUs (AMD EPYC)."]}